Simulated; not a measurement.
{"formula": "La5Sn", "space_group": "C2/m", "property": "plasma frequency and Fermi velocity", "method": {"name": "r²SCAN", "program": "The DFT code and BoltzTraP2 26.3.1", "known_error": "In our tests on 28 metals, its plasma frequencies missed the measured ones by 13% in the median and were mostly too high, most of all in the magnets Fe and FeSn, at 1.7 and 2.6 times the measured."}, "notes": ["BoltzTraP2 interpolated the bands from 2018 irreducible k-points. The sums over the Fermi surface are at 300 K, without spin–orbit coupling. The plasma frequency is Drude's, unscreened. All electrons are taken to have one mean free path λ, which isn't calculated. Correlations that make electrons heavier are left out."], "values": {"plasma_frequency_eV": 3.47, "rms_fermi_velocity_1e5_m_per_s": 3.53, "resistivity_times_mean_free_path_1e-16_ohm_m2": 15.3, "lowest_plasma_frequency_eV": 3.07, "highest_plasma_frequency_eV": 4.0, "resistivity_times_mean_free_path_along_best_axis_1e-16_ohm_m2": 11.9, "resistivity_times_mean_free_path_along_worst_axis_1e-16_ohm_m2": 19.3}, "structure": {"cell": {"a": 11.623, "b": 4.947, "c": 7.395, "beta": 107.89}, "sites": [["La", "2a", 0, 0, 0], ["La", "4i", 0.3137, 0, 0.6458], ["La", "4i", 0.3546, 0, 0.1729], ["Sn", "2c", 0, 0, 0.5]], "relaxed_in": "r²SCAN", "starting_structure": "a calculated one from the Alexandria database"}, "ground_state": {"method": "r²SCAN", "program": "dft", "energy_above_hull_meV_per_atom": 54, "magnetic_order": "none"}, "notes_on_the_results": {"notes": ["The plasma frequency is 4.00 eV along b, 3.27 at 19° from [10−1] and 3.07 at 7° from [101], with a root mean square of 3.47. On their own k-mesh, these sums have 1.25 states per eV and atom at the Fermi level.", "The resistivity times λ is 11.9 × 10⁻¹⁶ Ω m² along b, 16.7 at 8° from [10−1] and 19.3 at 18° from [101], with a harmonic mean of 15.3."]}, "run_times": {"this_property": ["r²SCAN single point with band energies, 7 runs (6 atoms, 240 k-points): from 9 s (bands at 320 k-points) to 28 s (bands at 2,018 k-points) on 16 vCPUs, summing to 2.1 min.", "BoltzTraP2, band interpolation and Boltzmann transport, 4 runs (6 atoms): from 3 s (7 bands, 121 irreducible k-points) to 17 s (9 bands, 2,018 irreducible k-points) on 4 vCPUs, summing to 27 s.", "Together these used 35 vCPU-minutes."]}}